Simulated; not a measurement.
{"formula": "Ca3Al2P4", "space_group": "C2/c", "property": "lattice thermal conductivity", "of": {"temperature_K": 600}, "method": {"name": "the phonons' Boltzmann equation with three-phonon, four-phonon and isotope scattering, and wave-like tunnelling between branches, on forces from r²SCAN", "program": "The DFT code, phono3py 4.13 and FourPhonon 1.3, with our own scripts for the force constants", "known_error": "In our test of r²SCAN near 300 K on 7 crystals with such strongly damped phonons, it was typically a factor of 1.4 from the measured value, and mostly too low."}, "notes": ["The crystal is taken as perfectly ordered, and any mixing of its elements on one kind of site, as in a solid solution, would usually lower the conductivity, and greatly if their masses differ widely.", "The conductivity is a mean over directions, for the perfect lattice as it is at 0 K, whether or not that survives to this temperature.", "The force constants were fitted to the forces in 78 randomly displaced supercells, with Born charges found by perturbation theory with r²SCAN.", "The strongest bonds set the cubic forces' share, which says little of a loosely held atom.", "The carriers' medians are weighted by the heat that each mode carries, and that of the free path needn't be the product of the other two. These medians follow whichever modes still carry the heat, so more scattering can raise them.", "Branches are counted from the lowest at each wavevector.", "The phonons' mesh has 350 wavevectors, and a listed mode's share of the heat is that of all its equivalent wavevectors together. The modes nearest Γ also stand for the longer waves that the mesh misses, so their shares, and those of the lowest frequencies, depend on the mesh. The four-phonon rates are sampled at random, so the lifetime and share of a mode that is scattered mostly that way can be far off.", "Tunnelling between branches is in the conductivity, and is left out of the shares of the heat and of the medians.", "The grains' walls are taken to scatter every phonon. The values by axis within one grain have the bulk crystal's tunnelling.", "An element's sites are numbered in the order in which the structure lists them.", "Wavevectors q are in the reciprocal axes of the conventional cell.", "The remaining notes are on the crystal's structure and ground state.", "The gap in r²SCAN is typically 20 to 30% too narrow, by our tests."], "caution": "Some of these results are doubtful; see the notes after them.", "structure": {"cell": {"a": 12.631, "b": 9.821, "c": 6.46, "beta": 90.39}, "sites": [["Ca", "4e", 0, 0.0986, 0.25], ["Ca", "8f", 0.1206, 0.3708, 0.972], ["Al", "8f", 0.2037, 0.124, 0.5892], ["P", "8f", 0.1136, 0.3281, 0.4765], ["P", "8f", 0.1558, 0.0859, 0.9359]], "relaxed_in": "r²SCAN", "starting_structure": "a calculated one from the Materials Project"}, "values": {"conductivity_W_per_m_K": 1.4, "conductivity_by_axis_W_per_m_K": {"a": 1.4, "b": 1.4, "c": 1.3}, "principal_conductivities_W_per_m_K": [1.2, 1.4, 1.5], "isotopically_pure_conductivity_W_per_m_K": 1.4, "conductivity_in_100_nm_grains_W_per_m_K": 1.2, "conductivity_by_axis_within_one_100_nm_grain_W_per_m_K": {"a": 1.2, "b": 1.3, "c": 1.1}, "frequency_below_which_heat_is_carried_in_100_nm_grains_cm-1": {"50%": 71, "90%": 226}, "percent_of_heat_by_the_lowest_three_branches_in_100_nm_grains": 57, "lattice_thermal_diffusivity_mm2_per_s": 0.77, "isochoric_heat_capacity_MJ_per_m3_K": 1.8, "heat_carriers": {"median_free_path_nm": 8.8, "median_speed_km_per_s": 3.5, "median_lifetime_ps": 2.3, "percent_of_heat_capacity_that_carries_half_the_heat": 0.61}, "frequency_below_which_heat_is_carried_cm-1": {"50%": 61, "90%": 212}, "percent_of_heat_by_frequency_cm-1": {"0 to 50": 39, "50 to 100": 27, "100 to 150": 14, "150 to 200": 8, "200 to 250": 6, "250 to 300": 3, "over 300": 4}, "percent_of_heat_by_branch": {"1": 16, "2": 35, "3": 12, "4": 2, "5": 2, "6": 1, "7 to 54": 32}, "modes_that_carry_the_most_heat": [{"branch": 2, "at": "q = (0, 1/5, 0)", "equivalent_wavevectors": 2, "frequency_cm-1": 30, "speed_km_per_s": 4.4, "lifetime_ps": 20, "percent_of_heat": 4.7}, {"branch": 2, "at": "q = (0, 0, 1/7)", "equivalent_wavevectors": 2, "frequency_cm-1": 28, "speed_km_per_s": 4.1, "lifetime_ps": 20, "percent_of_heat": 4.5}, {"branch": 2, "at": "q = (1/5, 0, 0)", "equivalent_wavevectors": 2, "frequency_cm-1": 22, "speed_km_per_s": 4.1, "lifetime_ps": 23, "percent_of_heat": 3.3}, {"branch": 1, "at": "q = (1/5, 0, 0)", "equivalent_wavevectors": 2, "frequency_cm-1": 21, "speed_km_per_s": 4.1, "lifetime_ps": 22, "percent_of_heat": 3.0}, {"branch": 3, "at": "q = (1/5, 0, 0)", "equivalent_wavevectors": 2, "frequency_cm-1": 36, "speed_km_per_s": 6.8, "lifetime_ps": 7.3, "percent_of_heat": 2.7}, {"branch": 2, "at": "q = (1/5, 1/5, 0)", "equivalent_wavevectors": 4, "frequency_cm-1": 38, "speed_km_per_s": 4.3, "lifetime_ps": 6.0, "percent_of_heat": 2.1}, {"branch": 2, "at": "q = (1/5, 0, −1/7)", "equivalent_wavevectors": 2, "frequency_cm-1": 38, "speed_km_per_s": 4.1, "lifetime_ps": 10, "percent_of_heat": 1.8}, {"branch": 3, "at": "q = (0, 0, 1/7)", "equivalent_wavevectors": 2, "frequency_cm-1": 45, "speed_km_per_s": 6.1, "lifetime_ps": 3.5, "percent_of_heat": 1.7}], "heat_capacity_weighted_anharmonic_linewidth_percent_of_frequency": 4.5, "that_linewidth_without_four_phonon_scattering_percent": 2.8, "cubic_forces_at_classical_thermal_displacements_percent_of_harmonic": 24, "four_phonon_percent_of_heat_carrying_phonons_scattering": 23, "tunnelling_percent_of_conductivity": 30}, "ground_state": {"method": "r²SCAN", "program": "dft", "energy_above_hull_meV_per_atom": 0, "magnetic_order": "none"}, "notes_on_the_results": {"notes": ["The direction of the lowest principal value lies 33° from the normal to a and b.", "The conductivity would be 32% higher without four-phonon scattering, and unchanged in the relaxation-time approximation.", "Our own correction for the longest sound waves, which phono3py's mesh samples poorly, gives 11% of the conductivity.", "Tunnelling isn't calculated again for the mean values without four-phonon scattering, with one isotope of each element and in grains, but is held at 0.42 W/(m K).", "By the fitted force constants, the lowest optical mode at Γ is 82 cm⁻¹, moving the atoms mostly along c, with 99% of its kinetic energy on Ca (96% on Ca2); and the lowest mode of the waves that double the cell, at q = (1/2, 1/2, 0), is 70 cm⁻¹, moving the atoms mostly along c, with 44% of its kinetic energy on Ca (27% on Ca2 and 17% on Ca1), 39% on P (22% on P2 and 17% on P1) and 17% on Al.", "At 600 K its phonons are strongly damped. Heat then also shifts their frequencies, which is left out, and can change the value by a third or more.", "A separate calculation of its harmonic spectrum, by frozen waves, found no imaginary mode at its own wavevectors."]}, "run_times": {"this_property": ["Drawing of randomly displaced supercells: 2 s on 4 vCPUs (AMD EPYC).", "r²SCAN single point, 82 runs: from 9 s (72 atoms, 4 k-points) to 43 s (90 atoms, 4 k-points) on 16 vCPUs, summing to 23 min.", "r²SCAN DFPT permittivity and Born charges with their ground state (18 atoms, 48 k-points, further k-points of its own for the field's response): 70 s on 16 vCPUs (AMD EPYC).", "phono3py and FourPhonon, phonon Boltzmann transport with three-phonon scattering and randomly sampled four-phonon processes, after a fit of force constants to given forces (18 atoms, 350 three-phonon q-points): 4.4 min on 16 vCPUs (AMD EPYC).", "Together these used 7.7 vCPU-hours."]}}